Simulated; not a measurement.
{"property": "hyperfine couplings of a paramagnetic defect, as ESR and ENDOR would see them", "host": "polar orthorhombic HfO₂", "formula": "HfO2", "defect": "N on a site of O", "symbol": "N_O", "charge": 0, "spin_S": "1/2", "lies_on": "site 1 of O's 2 kinds (3 Hf at a mean 2.10 Å in the crystal)", "method": "Every coupling is calculated by DFT, and not measured, in the plane-wave PAW program VASP 6.6.1 (a patched build), with the tensors as in Szász, Hornos, Marsman and Gali (Phys. Rev. B 88, 075202). Each is under its method's name: the screened hybrid HSE06; DD-PBE0, an unscreened hybrid with a share of 1/ε∞ = 0.212 of exact exchange (with ε∞ from r²SCAN in our DFT code); the meta-GGA r²SCAN; or the GGA PBEsol. With less exact exchange a trapped carrier tends to spread further. The cell has 144 sites, on r²SCAN's lattice from our DFT code, with the Γ point alone, a cutoff of 400 eV and the PAW files Hf_sv, N and O. The starting structure and the spin came from an earlier search over sites, shapes and spins, in r²SCAN and HSE06 in our DFT code. HSE06 relaxed it at that spin, aiming at forces under 0.05 eV/Å. Each method was then made self-consistent at that one structure and spin, from HSE06's orbitals. The contact term includes VASP's perturbative term for the core's polarisation at N and O, which VASP finds with a GGA's potential in every method. It leaves out the frozen core's polarisation at Hf. No quadrupole coupling is given for Hf, as the field gradient there depends too much on the PAW file or on spin–orbit coupling. The calculation is scalar-relativistic, with no spin–orbit coupling, and so has no g shift and no orbital term. It has no vibrations either. Nuclear spins, moments and abundances are from EasySpin's table, after Stone (IAEA INDC(NDS)-0658 and 0650).", "lab_check": "For nuclei other than transition-metal guests' own, the method passed its check against 73 measured couplings of 45 centres: HSE06's median error in a coupling's size was 7%, with 65 within 30%. DD-PBE0's was 7%, r²SCAN's 10% and PBEsol's 19%. HSE06's median error in 16 measured quadrupole couplings' sizes was 8%, and 58 of 71 centres had the point group of their source's model. Signs weren't checked, and many of the measured values were read from abstracts or from others' tables. Another 8 measured centres have no finished calculation.", "known_error": "In tests in HSE06 on a few centres, the largest coupling of the atom with the most spin changed by up to 7% in a cell twice as large (5 centres, in SiC, AlN, Si₃N₄ and HfO₂), by up to 3% with a higher cutoff and finer grids (9 centres), and by under 1% when relaxed further (10). In the first two of those tests, weaker couplings changed by up to 11% and 6%. All of those were at the Γ point. For five more centres in smaller cells of InGaZnO₄, In₂O₃ and ZnO, three of them at a mean-value point, the higher cutoff and finer grids changed none by over 4%. In narrower gaps the spin reaches further, and the errors are larger: for Se⁺ in Si, in PBEsol, 512 sites on a mesh changed the nearest Si's coupling by about 20%, and a weaker one by over a factor of two. Each PAW file was tested on a few small radicals or free ions, against all-electron X2C in PySCF in the same functional, with the coupling's operator by our own code. Each isotope below has VASP's error in a for the worst test with s-like spin, and for the worst with pure p or d spin, whose a comes from polarisation alone, where there was such a test. Those errors are percentages of the all-electron HSE06 value, and a positive one lies on the side away from zero. With p or d spin, much of r²SCAN's and PBEsol's difference from HSE06 in a is this error in the core's treatment, so b and the atoms' spins compare the functionals more fairly. The field gradients weren't tested in that way. Quadrupole couplings of B, Zn, Ga, Ge and In may be somewhat off. Searching 61 defects again, with three times the random moves, found a lower state at 7 of their 183 stable charges (4%).", "definitions": "Couplings are for H = S·A·I, with the state's whole spin S, and include the sign of the isotope's magnetic moment. The isotropic part a is the contact term. The axial part b is half of the dipolar principal value of largest size, so an axial tensor has a + 2b along its axis and a − b across it. At g = 2, 28.0 MHz splits a line by 1 mT. Vzz is the electric field gradient's principal value of largest size, and η is |Vxx − Vyy|/|Vzz|. In the methods other than HSE06, b and Vzz are from the principal values whose axes lie nearest to HSE06's. An atom's spin is the net spin, in electrons, of all the space that is nearer to it than to any other atom, so a vacancy's is shared among its neighbours. The parts by angular momentum are those within its PAW sphere, which misses much of a diffuse orbital and can take in some of a neighbour's. Places are in Å from the defect's middle. They and the axes are in the Cartesian frame of the primitive cell below. A small v is a vacancy.", "notes": ["In the search for starts this host's cell held electrons even around isovalent Zr, so a weakly held electron may be partly the host's own."], "structure_in_HSE06": {"in_words": "One N lies on a 3-fold site of O, with 3 Hf at 2.10 to 2.18 Å and 2 O at 2.57 to 2.67 Å.", "atoms_as_element_x_y_z_spin": ["N 0.00 0.00 0.00 0.84", "Hf 0.91 1.74 0.74 0.00", "Hf -1.76 -1.05 0.73 -0.01", "Hf 0.53 -1.02 -1.85 -0.01", "O -0.70 -2.41 -0.55 0.01", "O -2.59 0.66 0.00 0.04", "O 2.64 0.70 0.02 0.02", "O -0.68 2.64 -0.54 0.02", "O 1.91 -1.97 -0.55 0.02", "O -1.20 -0.02 -2.54 0.02", "O -1.24 -0.05 2.58 0.00"]}, "spin_on_all_atoms_by_element": {"HSE06": {"Hf": -0.01, "N": 0.84, "O": 0.17}, "DD-PBE0": {"Hf": -0.01, "N": 0.83, "O": 0.18}, "r²SCAN": {"Hf": -0.02, "N": 0.82, "O": 0.19}, "PBEsol": {"Hf": 0.0, "N": 0.76, "O": 0.24}}, "isotopes": {"¹⁴N": {"I": "1", "γ/2π_MHz/T": 3.078, "Q_barn": 0.02044, "natural_abundance_percent": 99.632, "tests_on_radicals": {"with s-like spin": {"all_electron_a_in_HSE06_MHz": 127, "VASP's_error_percent": {"HSE06": 2, "r²SCAN": 13, "PBEsol": 5}}, "with pure p spin": {"all_electron_a_in_HSE06_MHz": 26.2, "VASP's_error_percent": {"HSE06": 6, "r²SCAN": 67, "PBEsol": 22}}, "VASP's_error_in_b_in_HSE06_percent": 3}}, "¹⁷O": {"I": "5/2", "γ/2π_MHz/T": -5.774, "Q_barn": -0.0256, "natural_abundance_percent": 0.038, "tests_on_radicals": {"with s-like spin": {"all_electron_a_in_HSE06_MHz": -275, "VASP's_error_percent": {"HSE06": 3, "r²SCAN": 15, "PBEsol": 6}}, "with pure p spin": {"all_electron_a_in_HSE06_MHz": -58.8, "VASP's_error_percent": {"HSE06": 5, "r²SCAN": 69, "PBEsol": 19}}, "VASP's_error_in_b_in_HSE06_percent": 2}}, "¹⁷⁷Hf": {"I": "7/2", "γ/2π_MHz/T": 1.728, "Q_barn": 3.37, "natural_abundance_percent": 18.6, "tests_on_radicals": {"with pure d spin": "none", "with s-like spin": {"all_electron_a_in_HSE06_MHz": 511, "VASP's_error_percent": {"HSE06": 10, "r²SCAN": 10, "PBEsol": 12}}, "VASP's_error_in_b_in_HSE06_percent": -7}}}, "about_the_shells": "No symmetry was imposed on the runs. The approximate point group has those of the crystal's operations that keep the nearby atoms within 0.07 Å (0.2 Å in a flexible network, if its bonds match), and the main spins and their couplings within 15%, in HSE06 or on a mesh if one was run. Spins and tensors are averaged over it, since the supercell and its k-point often have less symmetry than the defect. Where they split like nuclei by more than that, the group found is too low. A shell is the nuclei of one element that lie about as far from the defect's middle and whose principal values match within about 5% of the largest, by symmetry or by chance. Its values are their mean, and its place, neighbours and axis are those of one of them. Only the defect's own atoms, those with the most spin and the most strongly coupled are given, and none that lies nearly as close to the defect's image in the next cell. The values are for one frozen structure, whose spin can be gathered on fewer atoms than ESR finds. A real centre that hops or tunnels between like distortions shows their average, and one on another of the host's sites may differ.", "approximate_point_group": "C1", "shells": [{"nucleus": "¹⁴N", "count": 1, "role": "the defect's own and the one with the most spin in HSE06", "place_Å": "0.00 0.00 0.00", "neighbours": "3 Hf at 2.10 to 2.18 Å", "spin_on_each_atom": {"HSE06": 0.841, "DD-PBE0": 0.833, "r²SCAN": 0.823, "PBEsol": 0.756}, "spin_in_its_sphere_in_HSE06": {"s": 0.017, "p": 0.521}, "isotropic_a_MHz": {"HSE06": 18.8, "DD-PBE0": 17.9, "r²SCAN": 43.1, "PBEsol": 15.2}, "core's_part_of_a_in_HSE06_MHz": -37.4, "axial_b_MHz": {"HSE06": 37.0, "DD-PBE0": 36.8, "r²SCAN": 37.0, "PBEsol": 33.2}, "principal_values_in_HSE06_MHz": [92.8, -18.5, -17.9], "axis_of_b_in_HSE06": "0.71 -0.60 0.37", "quadrupole_coupling_eQVzz/h_MHz": {"HSE06": 6.11, "DD-PBE0": 6.09, "r²SCAN": 5.97, "PBEsol": 5.67}, "η_in_HSE06": 0.14}, {"nucleus": "¹⁷O", "count": 1, "place_Å": "-2.59 0.66 0.00", "from_the_nearest_atom_with_the_most_spin_Å": 2.67, "neighbours": "3 Hf at 2.04 to 2.16 Å", "spin_on_each_atom": {"HSE06": 0.042, "DD-PBE0": 0.044, "r²SCAN": 0.047, "PBEsol": 0.059}, "spin_in_its_sphere_in_HSE06": {"s": 0.002, "p": 0.036}, "isotropic_a_MHz": {"HSE06": -14.7, "DD-PBE0": -14.3, "r²SCAN": -17.0, "PBEsol": -12.1}, "core's_part_of_a_in_HSE06_MHz": 5.87, "axial_b_MHz": {"HSE06": -7.3, "DD-PBE0": -7.51, "r²SCAN": -8.18, "PBEsol": -9.51}, "principal_values_in_HSE06_MHz": [-29.3, -7.48, -7.42], "axis_of_b_in_HSE06": "1.00 0.01 -0.04", "quadrupole_coupling_eQVzz/h_MHz": {"HSE06": 1.86, "DD-PBE0": 1.82, "r²SCAN": 1.71, "PBEsol": 1.62}, "η_in_HSE06": 0.38}, {"nucleus": "¹⁷⁷Hf", "count": 1, "place_Å": "0.91 1.74 0.74", "from_the_nearest_atom_with_the_most_spin_Å": 2.1, "neighbours": "1 N at 2.10 Å and 6 O at 2.11 to 2.24 Å", "spin_on_each_atom": {"HSE06": -0.002, "DD-PBE0": -0.002, "r²SCAN": -0.004, "PBEsol": -0.001}, "spin_in_its_sphere_in_HSE06": {"s": -0.001, "p": -0.001, "d": -0.004}, "isotropic_a_MHz": {"HSE06": -25.3, "DD-PBE0": -24.6, "r²SCAN": -28.7, "PBEsol": -20.7}, "axial_b_MHz": {"HSE06": 0.69, "DD-PBE0": 0.68, "r²SCAN": 0.63, "PBEsol": 0.49}, "principal_values_in_HSE06_MHz": [-26.3, -25.6, -23.9], "axis_of_b_in_HSE06": "0.71 -0.38 0.59"}, {"nucleus": "¹⁷⁷Hf", "count": 1, "place_Å": "0.53 -1.02 -1.85", "from_the_nearest_atom_with_the_most_spin_Å": 2.18, "neighbours": "6 O at 2.04 to 2.27 Å and 1 N at 2.18 Å", "spin_on_each_atom": {"HSE06": -0.006, "DD-PBE0": -0.005, "r²SCAN": -0.007, "PBEsol": -0.004}, "spin_in_its_sphere_in_HSE06": {"s": -0.001, "d": -0.007}, "isotropic_a_MHz": {"HSE06": -21.0, "DD-PBE0": -20.4, "r²SCAN": -23.2, "PBEsol": -17.4}, "axial_b_MHz": {"HSE06": -0.46, "DD-PBE0": -0.44, "r²SCAN": -0.48, "PBEsol": -0.32}, "principal_values_in_HSE06_MHz": [-21.9, -20.8, -20.2], "axis_of_b_in_HSE06": "0.68 -0.64 -0.36"}, {"nucleus": "¹⁷O", "count": 1, "place_Å": "-0.68 2.64 -0.54", "from_the_nearest_atom_with_the_most_spin_Å": 2.78, "neighbours": "4 Hf at 2.13 to 2.24 Å", "spin_on_each_atom": {"HSE06": 0.025, "DD-PBE0": 0.025, "r²SCAN": 0.026, "PBEsol": 0.03}, "spin_in_its_sphere_in_HSE06": {"s": 0.001, "p": 0.019}, "isotropic_a_MHz": {"HSE06": -10.7, "DD-PBE0": -10.5, "r²SCAN": -11.9, "PBEsol": -8.44}, "core's_part_of_a_in_HSE06_MHz": 3.13, "axial_b_MHz": {"HSE06": -4.19, "DD-PBE0": -4.27, "r²SCAN": -4.56, "PBEsol": -4.78}, "principal_values_in_HSE06_MHz": [-19.1, -6.57, -6.51], "axis_of_b_in_HSE06": "-0.21 0.98 -0.07", "quadrupole_coupling_eQVzz/h_MHz": {"HSE06": -1.54, "DD-PBE0": -1.55, "r²SCAN": -1.59, "PBEsol": -1.56}, "η_in_HSE06": 0.32}, {"nucleus": "¹⁷⁷Hf", "count": 1, "place_Å": "-1.76 -1.05 0.73", "from_the_nearest_atom_with_the_most_spin_Å": 2.18, "neighbours": "6 O at 2.04 to 2.23 Å and 1 N at 2.18 Å", "spin_on_each_atom": {"HSE06": -0.005, "DD-PBE0": -0.005, "r²SCAN": -0.007, "PBEsol": -0.004}, "spin_in_its_sphere_in_HSE06": {"s": -0.001, "d": -0.008}, "isotropic_a_MHz": {"HSE06": -17.5, "DD-PBE0": -17.0, "r²SCAN": -19.6, "PBEsol": -14.6}, "axial_b_MHz": {"HSE06": -0.68, "DD-PBE0": -0.66, "r²SCAN": -0.71, "PBEsol": -0.55}, "principal_values_in_HSE06_MHz": [-18.9, -17.4, -16.2]}, {"nucleus": "¹⁷O", "count": 1, "place_Å": "-1.20 -0.02 -2.54", "from_the_nearest_atom_with_the_most_spin_Å": 2.81, "neighbours": "3 Hf at 2.03 to 2.14 Å", "spin_on_each_atom": {"HSE06": 0.022, "DD-PBE0": 0.023, "r²SCAN": 0.024, "PBEsol": 0.029}, "spin_in_its_sphere_in_HSE06": {"s": 0.001, "p": 0.019}, "isotropic_a_MHz": {"HSE06": -9.38, "DD-PBE0": -9.19, "r²SCAN": -10.4, "PBEsol": -8.32}, "core's_part_of_a_in_HSE06_MHz": 3.05, "axial_b_MHz": {"HSE06": -3.99, "DD-PBE0": -4.08, "r²SCAN": -4.31, "PBEsol": -4.71}, "principal_values_in_HSE06_MHz": [-17.4, -5.44, -5.34], "axis_of_b_in_HSE06": "0.31 -0.01 0.95", "quadrupole_coupling_eQVzz/h_MHz": {"HSE06": 1.97, "DD-PBE0": 1.93, "r²SCAN": 1.83, "PBEsol": 1.74}, "η_in_HSE06": 0.73}, {"nucleus": "¹⁷O", "count": 1, "place_Å": "1.91 -1.97 -0.55", "from_the_nearest_atom_with_the_most_spin_Å": 2.8, "neighbours": "4 Hf at 2.12 to 2.26 Å", "spin_on_each_atom": {"HSE06": 0.024, "DD-PBE0": 0.025, "r²SCAN": 0.027, "PBEsol": 0.031}, "spin_in_its_sphere_in_HSE06": {"s": 0.001, "p": 0.019}, "isotropic_a_MHz": {"HSE06": -8.68, "DD-PBE0": -8.41, "r²SCAN": -9.85, "PBEsol": -6.72}, "core's_part_of_a_in_HSE06_MHz": 3.12, "axial_b_MHz": {"HSE06": -4.1, "DD-PBE0": -4.18, "r²SCAN": -4.61, "PBEsol": -4.9}, "principal_values_in_HSE06_MHz": [-16.9, -4.61, -4.55], "axis_of_b_in_HSE06": "-0.64 0.68 0.36", "quadrupole_coupling_eQVzz/h_MHz": {"HSE06": -1.13, "DD-PBE0": -1.13, "r²SCAN": -1.15, "PBEsol": -1.05}, "η_in_HSE06": 0.67}], "agreement_between_methods": {"about": "Each is against HSE06. The overlap is 1 − Σ|s − s′|/Σ(|s| + |s′|) over all atoms, and is 1 where their spins are the same. The counts and the mean are over the shells above that have a principal value of 5 MHz or more in HSE06, and the mean is of the changes' sizes, in the principal value whose axis lies nearest to that of HSE06's largest. DD-PBE0 has nearly HSE06's share of exact exchange in this host, so their agreement is little test.", "DD-PBE0": {"overlap_of_the_atoms'_spins": 0.99, "shells_with_the_same_sign_of_a": "8 of 8", "same_strongest_shell": true, "mean_change_in_the_largest_principal_value_percent": 1}, "r²SCAN": {"overlap_of_the_atoms'_spins": 0.98, "shells_with_the_same_sign_of_a": "8 of 8", "same_strongest_shell": true, "mean_change_in_the_largest_principal_value_percent": 14}, "PBEsol": {"overlap_of_the_atoms'_spins": 0.92, "shells_with_the_same_sign_of_a": "8 of 8", "same_strongest_shell": true, "mean_change_in_the_largest_principal_value_percent": 10}}, "host_crystal": {"space_group": "Pca2_1", "primitive_cell_Å": ["0.0000 5.0301 0.0000", "0.0000 0.0000 5.0588", "5.2461 0.0000 0.0000"], "supercell_matrix": [[-2, 1, -1], [1, -2, -1], [-1, -2, 1]], "nearest_image_Å": 12.4}, "run_times": ["a rough start in PBEsol or PBEsol+U, an HSE06 relaxation, and the couplings in HSE06 and then in the three other methods, in VASP (144 atoms): 2,765 s on 16 vCPUs (Intel Xeon)."]}